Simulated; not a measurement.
{"formula": "Mn3Pt12Au", "space_group": "P4/mmm", "property": "orbital make-up of the electronic states", "method": {"name": "r²SCAN, with Löwdin's projections of the states", "program": "our DFT code", "known_error": "In our tests on 61 crystals, our DFT code and VASP agreed within 0.05 eV on a centre and 1 point on a share nine times in ten, but another choice of orbitals often changes a share by 10 to 60% of itself, and typically moves a centre by 0.1 eV, or by 0.3 for an early metal's d and 0.7 for a metal's p."}, "notes": ["Our DFT code projects the states on free atoms' orbitals, made orthogonal by Löwdin's method, and our own script averages over energy, so counts and shares are approximate.", "A shell's centre is the mean energy of the middle 80% of its filled states, over all its element's atoms, and its marks are the means around their 10% and 90% points. Its count includes its share of the bonds, so a formally empty shell has one too.", "Energies are from the Fermi level, and states are counted down to −12 eV. A shell may have gaps between its marks, so its centre is a mean and needn't be a level. Weight in a distant band can pull a mark far out, and the centre too.", "Densities of states are of both spins, and are converged to about 5%, except beside narrow peaks and in dips. Those at the Fermi level are averaged over about 0.1 eV, so beside a steep edge they take in its tail.", "The rest of the states lies in shells that aren't named, such as most elements' outer s, or in no orbital, as between the atoms. Most metals' empty p shells aren't projected on, so their neighbours' counts and shares take in part of that weight.", "These states are calculated without spin–orbit coupling, which would split Au 5d and Pt 5d.", "The remaining notes are on the crystal's structure and ground state.", "r²SCAN can give a metal moments that are too large, or that the real one lacks, and can choose the wrong order."], "caution": "The crystal's structure or ground state is in some doubt; see the notes after the results.", "structure": {"cell": {"a": 3.921, "c": 15.783}, "sites": [["Mn", "1a", 0, 0, 0], ["Mn", "2g", 0, 0, 0.2474], ["Pt", "1c", 0.5, 0.5, 0], ["Pt", "1d", 0.5, 0.5, 0.5], ["Pt", "2h", 0.5, 0.5, 0.2465], ["Pt", "4i", 0, 0.5, 0.1234], ["Pt", "4i", 0, 0.5, 0.3691], ["Au", "1b", 0, 0, 0.5]], "relaxed_in": "r²SCAN", "starting_structure": "a calculated one from the Alexandria database"}, "values": {"filled_shells": {"Mn 3d": {"electrons_per_atom": 5.5, "centre_eV": -2.9, "lower_mark_eV": -5.3, "upper_mark_eV": -0.9}, "Pt 5d": {"electrons_per_atom": 9.0, "centre_eV": -3.38, "lower_mark_eV": -6.0, "upper_mark_eV": -0.9}, "Au 5d": {"electrons_per_atom": 9.6, "centre_eV": -4.51, "lower_mark_eV": -6.5, "upper_mark_eV": -1.5}}, "states_at_the_fermi_level_per_eV_per_atom": 0.77, "mean_states_per_eV_per_atom_in_ranges_from_the_fermi_level": {"−1.5 to 0 eV": 1.14, "−0.3 to 0 eV": 0.73, "0 to 0.3 eV": 0.79, "0 to 1.5 eV": 0.38}, "shares_at_the_fermi_level_percent": {"Pt 5d": 80, "Mn 3d": 5, "Au 5d": 2, "the rest": 13}, "states_at_the_fermi_level_per_eV_per_atom_of_its_element": {"Mn 3d": 0.21, "Pt 5d": 0.82, "Au 5d": 0.25}}, "ground_state": {"method": "r²SCAN", "program": "our DFT code", "energy_above_hull_meV_per_atom": 17, "magnetic_order": "antiferromagnetic", "kind_of_order_is_decided_in_this_method": false}, "notes_on_the_results": {"notes": ["Within 1.5 eV of the Fermi level the density of states, per eV and atom and averaged over about 0.1 eV, is highest (1.67) at −0.85 eV. Within 1.5 eV of the Fermi level it is lowest (0.14) at +1.40 eV.", "The remaining notes are on the crystal's structure and ground state.", "The magnetic order is undecided, since the lowest states are too close to rank with confidence."]}, "run_times": {"this_property": ["Our DFT code, r²SCAN single point with density of states (32 atoms, 243 k-points, 867-point k-mesh for the density of states, spin-polarised): 5.0 min on 16 vCPUs (Intel Xeon)."]}}